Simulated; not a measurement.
{"material": "amorphous SiO₂/largely crystalline HfO₂ with an oxide layer of 75% Sr and 25% Mo", "family": "dipole layers between amorphous silica and largely crystalline hafnia", "design": {"dopant": "Sr", "codopant": "Mo", "share": 25}, "added_cations_1e14_per_cm2": {"Mo": 1.81, "Sr": 5.44}, "method": "Learned potentials made this structure. NEP89 quenched the two films, and PET-MAD relaxed them, and then, with every mass set to 25 u, melted the middle of the stack at 5000 K, held it at 3200 K for 4.5 ps, cooled it to 1400 K in 9 ps and then to 100 K, and relaxed it. r²SCAN at 500 eV (PAW, Γ point, dipole correction) then relaxed it for up to 12 steps, towards 0.12 eV/Å. Atoms tagged 0 stayed where the potentials put them, and those tagged 2 moved as one body. The undoped stacks' and crystalline oxides' values were calculated beforehand in the DFT code, with the same PAW files. A threshold shift is the vacuum step of a blank, which is the same stack with a layer of HfO₂, less this stack's.", "check_against_measurements": "This method missed its check: for six elements, differences between mean shifts were 0.32 V off, where 0.25 was allowed and predicting no change gives 0.44. That supports a large change's direction, and not its size. The other quantities are unchecked. No measured shift was compared for Mo. Measured with Sr alone, in other stacks: the most negative of five caps of unknown dose (Kirsch et al., Applied Physics Letters, 2008), whose shifts were 0.25 to 0.6 V in size (Sivasubramani et al., VLSI Symposium 2007).", "limits": "There is no silicon channel, gate metal or fixed charge, and the layer was put at the interface by hand. The potentials have no explicit long-range electrostatics. PET-MAD's energies favour large dipoles more than r²SCAN's do, so it probably exaggerates differences between layers. The slab's free faces can set its gap. The melt's height is fixed by an assumed volume for each oxide, which the added thickness mostly repeats.", "note": "This is one small glass. Its step scatters from glass to glass by 0.6 to 1.2 V, depending on the layer, so only the mean of many is a prediction. A state's shares are as the DFT code divides it among the atoms, and another division would give other shares.", "zero_of_the_shifts": "The blank only adds HfO₂ to HfO₂, which should shift nothing, yet its vacuum step lies 0.26 ± 0.05 V from that of the stack with no layer, for an unknown cause. So the zero of these shifts is unsure by about that much, and those from the blank were mostly more negative than the measured ones.", "threshold_shift_of_all_cells_V": {"mean": -0.851, "standard_error": 0.081, "cells": 127, "mean_from_the_stack_with_no_layer": -0.588}, "r2SCAN": {"vacuum_step_hafnia_less_silica_eV": -1.53, "slab_gap_eV": 2.394, "highest_filled_state_shares": {"Si": 0.03, "O": 0.94, "Hf": 0.0, "Sr": 0.03, "Mo": 0.0}, "lowest_empty_state_shares": {"Si": 0.0, "O": 0.43, "Hf": 0.02, "Sr": 0.01, "Mo": 0.55}, "threshold_shift_V": 0.051, "largest_force_left_eV_per_angstrom": 0.297, "dopants": {"Mo": {"effective_coordination_number": 4.31, "oxygen_bond_angstrom": 1.807, "share_of_its_oxygens_on_Si": 0.0, "share_of_its_oxygens_on_Hf": 0.67}, "Sr": {"effective_coordination_number": 5.1, "oxygen_bond_angstrom": 2.5, "share_of_its_oxygens_on_Si": 0.6, "share_of_its_oxygens_on_Hf": 0.28}}, "Si_O_Si_bridges": 45, "oxygens_on_one_Si": 7, "O_O_bonds": 0}, "structure_from_the_learned_potentials": {"cell_angstrom": [10.5, 10.5, 30.0], "elements": "Si O Si O O O O O O Si O O Si O O O Si O O O Si O O O Si O O O O O Si O Si Si Si Si Si Si O O O O O Si Si O O O Si O O Si O Si Si O O Si O Si O O O O Si O O O O O Si O O Hf O O O O O O O O Hf Hf O Hf O O Hf O O O O O O O O O Hf Hf Hf Hf Hf Hf Hf O Hf O O O O O Hf Hf Hf Hf O O O Hf O O O Hf O O O Hf O O O O O Hf Hf O O O O Hf O Hf O O O Sr O O O O Sr O O O Sr Mo O Sr O Mo O Sr O Sr", "tags": "00101001100001000111111100000101000011100011011011010110011001000110111021122122111211212121211222121211122111121121221122221122221212211212122111111111111111111111", "positions_angstrom": [[4.132, 8.754, 6.148], [2.688, 8.373, 5.447], [9.177, 0.127, 12.822], [7.721, 10.191, 6.51], [8.516, 9.344, 12.065], [3.812, 10.216, 6.756], [1.936, 1.716, 6.267], [4.008, 3.066, 10.438], [5.646, 0.398, 12.472], [5.612, 3.394, 6.86], [0.353, 2.418, 8.357], [10.269, 0.332, 6.863], [8.254, 7.881, 8.684], [9.501, 2.873, 10.536], [8.756, 3.938, 8.119], [3.432, 5.638, 8.567], [9.342, 2.672, 8.95], [1.61, 2.358, 10.787], [1.205, 5.314, 12.584], [6.505, 2.32, 10.764], [3.592, 7.818, 11.62], [5.905, 4.892, 10.792], [10.45, 0.746, 11.968], [1.381, 6.215, 10.107], [0.407, 1.832, 6.818], [3.043, 1.366, 8.536], [9.001, 9.326, 8.667], [4.945, 4.82, 6.437], [0.233, 7.231, 5.768], [2.005, 7.811, 12.166], [9.237, 6.753, 6.207], [3.366, 8.004, 9.996], [8.638, 3.799, 6.492], [2.546, 6.866, 9.192], [3.883, 5.871, 7.012], [1.753, 7.31, 6.294], [1.067, 6.625, 11.649], [6.546, 1.763, 12.327], [3.882, 9.155, 12.659], [9.83, 2.774, 5.991], [2.514, 5.866, 6.116], [5.71, 3.415, 8.465], [10.484, 3.127, 12.919], [0.605, 4.45, 13.82], [7.04, 8.724, 6.291], [6.069, 2.915, 13.294], [7.789, 7.006, 12.861], [8.46, 1.379, 8.472], [5.56, 3.456, 10.074], [9.643, 10.359, 14.322], [4.424, 7.41, 7.037], [8.592, 7.739, 11.709], [5.634, 8.903, 5.486], [5.308, 6.019, 11.852], [0.169, 2.297, 11.52], [9.16, 6.843, 7.83], [8.917, 5.226, 5.779], [2.995, 1.815, 10.094], [7.997, 7.466, 10.207], [3.354, 1.25, 6.968], [6.888, 8.104, 7.812], [10.08, 7.189, 11.695], [7.098, 3.296, 6.195], [4.581, 2.198, 6.456], [8.854, 0.055, 7.622], [1.8, 3.786, 14.641], [3.515, 0.495, 10.849], [1.863, 7.658, 7.914], [5.392, 7.624, 11.557], [3.672, 6.05, 11.741], [3.988, 0.255, 12.385], [8.114, 7.74, 5.544], [9.202, 1.44, 24.499], [6.859, 1.306, 19.261], [8.078, 4.851, 20.897], [6.393, 1.437, 24.549], [9.203, 4.942, 24.497], [8.167, 8.395, 20.661], [1.463, 3.188, 22.738], [3.959, 8.438, 24.5], [5.405, 8.416, 20.615], [0.144, 4.909, 20.777], [1.629, 8.098, 19.123], [10.498, 10.187, 24.126], [8.59, 0.056, 18.932], [4.298, 3.11, 20.445], [3.954, 1.445, 24.495], [8.248, 6.344, 18.842], [7.831, 1.439, 23.026], [5.36, 1.305, 20.639], [3.994, 6.688, 22.54], [2.831, 1.474, 20.868], [9.209, 8.44, 24.5], [5.952, 10.079, 18.843], [5.751, 6.638, 18.831], [3.95, 4.942, 24.501], [6.392, 4.938, 24.55], [3.988, 3.195, 22.54], [6.768, 4.95, 19.349], [5.248, 6.689, 24.126], [7.008, 8.308, 18.922], [2.582, 4.94, 23.024], [9.568, 3.156, 20.48], [9.492, 6.592, 20.412], [4.297, 6.745, 20.427], [6.714, 3.189, 22.736], [0.0, 6.689, 24.122], [0.167, 8.246, 20.571], [1.401, 8.704, 17.031], [5.34, 4.951, 20.734], [8.053, 1.652, 20.874], [9.24, 3.188, 22.542], [1.658, 4.859, 19.377], [1.685, 1.611, 19.158], [7.83, 4.939, 23.026], [4.276, 10.064, 20.25], [9.242, 10.187, 22.542], [1.144, 4.939, 24.547], [5.869, 3.153, 18.968], [9.768, 10.125, 20.466], [1.143, 1.438, 24.553], [6.4, 8.44, 24.552], [6.717, 10.188, 22.734], [5.243, 3.189, 24.124], [9.932, 5.171, 14.617], [3.764, 9.93, 15.768], [6.718, 6.69, 22.739], [5.25, 10.187, 24.124], [1.467, 10.189, 22.738], [3.993, 10.186, 22.543], [0.375, 6.458, 18.701], [9.243, 6.69, 22.54], [0.942, 10.135, 19.159], [2.586, 8.44, 23.026], [2.579, 1.439, 23.027], [0.446, 3.233, 18.853], [2.85, 4.879, 20.973], [1.469, 6.691, 22.732], [2.969, 3.327, 18.938], [10.494, 3.188, 24.126], [8.378, 3.361, 18.689], [7.835, 8.439, 23.027], [1.15, 8.437, 24.549], [2.834, 8.423, 20.85], [3.486, 0.709, 18.526], [3.776, 3.829, 13.249], [2.895, 6.446, 18.971], [3.263, 1.303, 13.329], [9.719, 2.34, 16.162], [0.159, 1.477, 20.672], [1.237, 1.422, 14.546], [5.59, 5.656, 13.385], [7.667, 4.392, 16.143], [1.584, 0.927, 16.942], [9.381, 6.476, 16.649], [2.775, 10.003, 17.156], [7.178, 1.555, 16.971], [9.578, 10.153, 16.743], [7.952, 8.4, 17.159], [8.272, 2.927, 16.898], [8.055, 1.309, 12.713], [6.152, 8.563, 13.653], [3.512, 8.878, 18.485], [7.782, 4.647, 13.45]]}, "structure_after_r2SCAN": {"cell_angstrom": [10.5, 10.5, 30.0], "elements": "Si O Si O O O O O O Si O O Si O O O Si O O O Si O O O Si O O O O O Si O Si Si Si Si Si Si O O O O O Si Si O O O Si O O Si O Si Si O O Si O Si O O O O Si O O O O O Si O O Hf O O O O O O O O Hf Hf O Hf O O Hf O O O O O O O O O Hf Hf Hf Hf Hf Hf Hf O Hf O O O O O Hf Hf Hf Hf O O O Hf O O O Hf O O O Hf O O O O O Hf Hf O O O O Hf O Hf O O O Sr O O O O Sr O O O Sr Mo O Sr O Mo O Sr O Sr", "tags": "00101001100001000111111100000101000011100011011011010110011001000110111021122122111211212121211222121211122111121121221122221122221212211212122111111111111111111111", "positions_angstrom": [[4.132, 8.754, 6.148], [2.688, 8.373, 5.447], [9.233, -0.113, 12.725], [7.721, 10.191, 6.51], [8.494, 9.06, 12.151], [3.812, 10.216, 6.756], [1.936, 1.716, 6.267], [4.069, 2.933, 10.481], [5.72, 0.131, 12.375], [5.612, 3.394, 6.86], [0.353, 2.418, 8.357], [10.269, 0.332, 6.863], [8.254, 7.881, 8.684], [9.547, 2.787, 10.545], [8.756, 3.938, 8.119], [3.432, 5.638, 8.567], [9.342, 2.672, 8.95], [1.656, 2.142, 10.77], [1.202, 4.93, 12.43], [6.553, 2.133, 10.707], [3.571, 7.609, 11.657], [5.998, 4.716, 10.856], [10.377, 0.434, 11.668], [1.364, 6.172, 10.069], [0.407, 1.832, 6.818], [3.043, 1.366, 8.536], [9.001, 9.326, 8.667], [4.945, 4.82, 6.437], [0.233, 7.231, 5.768], [2.013, 7.476, 12.294], [9.237, 6.753, 6.207], [3.324, 7.958, 10.072], [8.638, 3.799, 6.492], [2.546, 6.866, 9.192], [3.883, 5.871, 7.012], [1.753, 7.31, 6.294], [1.053, 6.356, 11.649], [6.593, 1.514, 12.255], [3.824, 8.984, 12.632], [9.83, 2.774, 5.991], [2.514, 5.866, 6.116], [5.71, 3.415, 8.465], [10.618, 2.652, 12.91], [0.628, 4.053, 13.678], [7.04, 8.724, 6.291], [6.058, 2.633, 13.235], [7.665, 6.695, 12.748], [8.46, 1.379, 8.472], [5.614, 3.319, 10.078], [9.852, 10.144, 14.179], [4.424, 7.41, 7.037], [8.572, 7.477, 11.708], [5.634, 8.903, 5.486], [5.316, 5.833, 11.878], [0.192, 2.006, 11.423], [9.16, 6.843, 7.83], [8.917, 5.226, 5.779], [3.062, 1.688, 10.101], [8.039, 7.363, 10.175], [3.354, 1.25, 6.968], [6.888, 8.104, 7.812], [10.052, 6.884, 11.794], [7.098, 3.296, 6.195], [4.581, 2.198, 6.456], [8.854, 0.055, 7.622], [1.811, 3.542, 14.628], [3.614, 0.343, 10.78], [1.863, 7.658, 7.914], [5.36, 7.444, 11.61], [3.691, 5.828, 11.648], [4.066, 0.047, 12.308], [8.114, 7.74, 5.544], [9.67, 0.271, 24.286], [7.33, 0.154, 19.029], [8.529, 3.696, 20.679], [6.861, 0.268, 24.337], [9.671, 3.773, 24.284], [8.623, 7.276, 20.476], [1.931, 2.019, 22.525], [4.426, 7.269, 24.288], [5.854, 7.274, 20.376], [0.605, 3.755, 20.584], [2.08, 6.968, 18.922], [10.965, 9.018, 23.913], [9.087, -1.032, 18.715], [4.761, 1.948, 20.219], [4.421, 0.276, 24.282], [8.674, 5.261, 18.687], [8.298, 0.27, 22.814], [5.824, 0.152, 20.399], [4.462, 5.518, 22.328], [3.31, 0.301, 20.646], [9.677, 7.271, 24.287], [6.408, 8.943, 18.611], [6.175, 5.495, 18.616], [4.418, 3.773, 24.288], [6.86, 3.769, 24.338], [4.456, 2.026, 22.328], [7.208, 3.817, 19.112], [5.715, 5.52, 23.913], [7.441, 7.153, 18.752], [3.05, 3.771, 22.812], [10.017, 2.007, 20.282], [9.956, 5.45, 20.232], [4.746, 5.586, 20.21], [7.181, 2.02, 22.524], [0.468, 5.52, 23.909], [0.623, 7.108, 20.385], [1.807, 7.585, 16.83], [5.799, 3.789, 20.502], [8.512, 0.487, 20.665], [9.707, 2.018, 22.33], [2.107, 3.712, 19.177], [2.118, 0.468, 18.963], [8.298, 3.77, 22.813], [4.721, 8.927, 20.003], [9.71, 9.018, 22.329], [1.611, 3.77, 24.335], [6.318, 1.998, 18.726], [10.229, 8.992, 20.262], [1.611, 0.269, 24.341], [6.867, 7.271, 24.339], [7.184, 9.019, 22.521], [5.71, 2.02, 23.911], [9.88, 4.735, 14.388], [4.193, 8.841, 15.567], [7.186, 5.521, 22.527], [5.718, 9.018, 23.912], [1.934, 9.02, 22.525], [4.461, 9.016, 22.33], [0.828, 5.321, 18.549], [9.711, 5.521, 22.327], [1.426, 8.995, 18.99], [3.053, 7.271, 22.814], [3.047, 0.27, 22.814], [0.88, 2.085, 18.663], [3.312, 3.718, 20.756], [1.937, 5.522, 22.519], [3.416, 2.172, 18.728], [10.961, 2.018, 23.914], [8.804, 2.242, 18.512], [8.302, 7.27, 22.815], [1.617, 7.268, 24.336], [3.303, 7.263, 20.633], [3.902, -0.41, 18.262], [3.787, 3.614, 13.204], [3.345, 5.303, 18.766], [3.381, 1.094, 13.282], [10.027, 1.888, 15.987], [0.626, 0.337, 20.495], [1.44, 1.058, 14.583], [5.492, 5.448, 13.43], [7.693, 3.52, 16.24], [1.925, -0.162, 16.737], [9.877, 5.512, 16.581], [3.137, 8.908, 16.923], [7.689, 0.421, 16.715], [9.849, 9.188, 16.445], [8.399, 7.355, 17.009], [8.484, 2.02, 16.723], [8.1, 1.078, 12.691], [6.095, 8.291, 13.73], [3.918, 7.777, 18.246], [7.675, 4.388, 13.473]]}, "run_times": ["melt and quench of 2 cells with the learned potential PET-MAD, 64 runs (164 atoms): 2,013 to 4,847 s each on 4 vCPUs (AMD EPYC, Intel Xeon).", "r²SCAN relaxation, 128 runs (164 atoms): 104 to 1,006 s each on 16 vCPUs (AMD EPYC, Intel Xeon).", "HSE06 single point, 4 runs (164 atoms): 482 to 941 s each on 16 vCPUs (AMD EPYC, Intel Xeon)."]}